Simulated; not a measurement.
{"formula": "La2TeI2", "space_group": "R-3m", "property": "relaxed structure and formation energy", "method": {"name": "r²SCAN+rVV10", "program": "our DFT code", "known_error": "On layered crystals in our tests, it missed measured formation enthalpies by 0.08 eV per atom and volumes by 1.9% on average. Its competing phases and elements may have used any of our builds. Put on one zero, their energies agreed within 0.13 meV per atom in nine of ten, but about one magnetic run in fifty ended in another state."}, "notes": ["A learned potential took the relaxation's first steps, and DFT finished it. No distortion of lower symmetry was looked for, except any that an order of spins or orbitals brings, so the crystal may be unstable against one.", "The values with spin–orbit coupling rest on a further run, with no atom moved. All the others leave it out. In our tests on six compounds, our DFT code and VASP differed by 0.01 eV per atom on average in the coupling's effect on the formation energy.", "The hull is built from a list of measured and predicted phases of these elements, in the same method. Most of those were relaxed by a learned potential and then loosely by DFT, which in a few left the potential's cell as it was.", "The states at the Fermi level are averaged over about 0.1 eV.", "Our list of phases has no other structure of this formula, so none was compared."], "structure": {"cell": {"a": 4.517, "c": 32.745}, "sites": [["La", "6c", 0, 0, 0.3876], ["Te", "3a", 0, 0, 0], ["I", "6c", 0, 0, 0.2172]], "relaxed_in": "r²SCAN+rVV10", "before_relaxation": {"source": "a calculated one from the Materials Project", "space_group": "R-3m", "cell": {"a": 4.567, "c": 33.311}, "sites": [["La", "6c", 0, 0, 0.3861], ["Te", "3a", 0, 0, 0], ["I", "6c", 0, 0, 0.2198]]}}, "values": {"formation_energy_eV_per_atom": -1.734, "energy_above_hull_meV_per_atom": 0, "cohesive_energy_eV_per_atom": 4.51, "band_gap_eV": 0.0, "states_at_fermi_level_per_eV_per_atom": 0.51, "unenhanced_sommerfeld_coefficient_mJ_per_K2_per_mol_of_atoms": 1.2, "density_g_per_cm3": 5.68, "volume_Å3_per_atom": 38.57, "magnetic_order": "none", "formation_energy_with_spin_orbit_eV_per_atom": -1.722, "band_gap_with_spin_orbit_eV": 0.0, "states_at_fermi_level_with_spin_orbit_per_eV_per_atom": 0.5, "dimensions_of_bonding": 2, "is_polar": false, "nearest_neighbours_Å": {"La–Te": 3.16, "La–I": 3.3}, "neighbours": {"La": "3 Te at 3.16 Å and 3 I at 3.30 Å [LaTe₃I₃ octahedron]", "Te": "6 La at 3.16 Å", "I": "3 La at 3.30 Å"}, "lowest_mixture_of_other_formulas": [{"formula": "LaI2", "space_group": "P6_3/mmc", "share_of_atoms": 0.6, "formation_energy_eV_per_atom": -1.654, "structure_is_by_analogy": true}, {"formula": "LaTe", "space_group": "Fm-3m", "share_of_atoms": 0.4, "formation_energy_eV_per_atom": -1.842, "structure_is_from": "the Materials Project"}], "energy_above_that_mixture_meV_per_atom": -5}, "notes_on_the_results": {"notes": ["Through its 3 Te and 3 I, La shares edges with 9 La, and corners with 3 La (La–Te–La 180°).", "The strongest bonds, judged by their lengths, form layers, and the shortest contact between those is I–I at 4.22 Å.", "The formation energy is relative to double hcp La, trigonal Te and solid I₂.", "The LaI₂ in the mixture lies 9 meV per atom below a measured form, which is in space group I4/mmm (COD 1529708).", "The relaxed crystal is itself among the listed phases, one from the Materials Project, and the Materials Project or the COD lists a sample in its space group.", "No lower state came from starting with parallel or opposed spins."]}, "run_times": {"relaxation_and_ground_state": ["Our DFT code, r²SCAN+rVV10 single point, 8 runs: from 5 s (5 atoms, 200 k-points, light settings) to 14 s (10 atoms, 100 k-points, spin-polarised, light settings) on 4 vCPUs (AMD EPYC), summing to 84 s.", "Our DFT code, r²SCAN+rVV10 single point, 2 runs (10 atoms, 100 k-points, spin-polarised, light settings): 7 to 10 s each on 16 vCPUs (AMD EPYC).", "Our DFT code, r²SCAN+rVV10 relaxation, 2 runs (5 atoms, 5 steps): 8 s (578 k-points) and 9 s (242 k-points) on 16 vCPUs (AMD EPYC).", "Our DFT code, r²SCAN+rVV10 single point with band energies (5 atoms, 338 k-points, bands at 144 k-points): 7 s on 16 vCPUs (AMD EPYC).", "Our DFT code, r²SCAN+rVV10 single point with density of states (5 atoms, 100 k-points, 800-point k-mesh for the density of states): 11 s on 4 vCPUs (AMD EPYC).", "Our DFT code, r²SCAN+rVV10+SOC single point with density of states (5 atoms, 100 k-points, 800-point k-mesh for the density of states): 13 s on 16 vCPUs (AMD EPYC).", "Together these used 21 vCPU-minutes."]}}